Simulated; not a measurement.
{"formula": "PbZrO3", "space_group": "Pbam", "property": "a dopant's or impurity's charge states, levels and formation energy", "of": {"defect": "Y on Zr's site"}, "series": ["Guests on Zr's site in PbZrO3 (Pbam)", "Y on Zr's site in different crystals"], "results": {"r²SCAN": {"method": {"name": "r²SCAN supercell at one k-point, searched from several starting structures in PBEsol, corrected for its size, and set against HSE06's band edges, with the energies of the states that are stable or nearly so from a larger supercell of 160 atoms", "program": "VASP 6.6.1 for the supercells and the alignment of the band edges, and our DFT code for the host's permittivities, gap in HSE06 and competing phases, with our own scripts for the search, the relaxations and the size correction", "known_error": "As it's run here, 23 levels of single acceptors were 0.20 eV from measured ones on average, or 48% of their mean depth, and mostly too deep. It gave no value for 1 more, which may be the harder ones. The tests of the method as it's run here weren't blind: the calculation, and our rules for which values count, were refined after results on those cases had been seen, though nothing was fitted to them. With earlier builds and no larger supercell, a blind test missed our pass mark on 15 acceptors, whose depths were 0.20 eV from measured ones on average (75% of the mean depth), and mostly too large. Localised holes have come out as much as 0.8 eV too deep, which for Zn in Ga₂O₃ was 108% of the measured depth. Formation energies were checked only for 8 interstitial 3d metals in Si, and were 0.43 eV (16%) from measured ones on average, and mostly too low.", "formation_energies": "They are VASP's, all lowered by 0.02 eV, which is our DFT code's difference from it on single points at a charge of −1, each with its own elements. That is because VASP's PAW files here are lighter."}, "values": {"host_band_gap_in_HSE06_eV": 3.85, "stable_charges": null, "transition_levels": [{"charges": "0/-1", "above_valence_band_eV": null, "below_conduction_band_eV": null}], "formation_energy_with_fermi_level_at_valence_band_top_eV": {"0": null, "-1": 2.07}, "formation_energy_with_fermi_level_in_mid_gap_eV": 0.14, "growth_for_these_energies": {"favours_the_defect": "most", "chemical_potentials_from_elements_at_0_K_eV": {"Y": -8.3, "Zr": -9.04}, "in_equilibrium_with": ["the phases into which the crystal would decompose, in its place", "O₂ gas at 1000 K and 1 bar", "solid ZrO₂ from the Materials Project", "solid Y₂Zr₄O₁₁ from our own calculations"]}, "unpaired_electrons": {"0": 1, "-1": 0}}, "bader_charges": {"method": "Bader's partition of r²SCAN's density in our DFT code, on VASP's structures and spins, in units of e. They are usually much smaller than formal charges.", "by_the_cell's_charge": {"+1": {"guest": 2.24, "atom_that_it_replaces": 2.67, "nearest_neighbours": [{"element": "O", "count": 6, "mean_charge": -1.32, "in_the_perfect_crystal": -1.35}]}, "−1": {"guest": 2.23, "atom_that_it_replaces": 2.67, "nearest_neighbours": [{"element": "O", "count": 6, "mean_charge": -1.35, "in_the_perfect_crystal": -1.35}]}}}, "second_code": {"method": "Our DFT code repeated the stable states in r²SCAN as single points on VASP's structures and spins, with its own PAW files and its own energies of the elements. It then searched each for a lower electronic state, with the spin free and the atoms held. The structures, the band edges, any change in a larger supercell and any hydrogen-like estimate are taken from the first calculation, so those aren't checked.", "formation_energy_from_the_elements_in_mid_gap": {"VASP_eV": 0.9, "dft_eV": 0.88, "difference_as_percent": -2.2}, "search_by_charge": {"+1": "It found no state more than 0.05 eV lower.", "−1": "It found no state more than 0.05 eV lower."}}}, "HSE06": {"method": {"name": "HSE06 supercell at one k-point, with the atoms relaxed from where r²SCAN left them after a search in PBEsol, and corrected for its size, with r²SCAN's changes of energy in a larger supercell of 160 atoms", "program": "Our DFT code, after the semilocal runs in VASP 6.6.1, with our own scripts for the search, the relaxations and the size correction", "known_error": "As it's run here, 22 levels of single acceptors were 0.12 eV from measured ones on average, or 29% of their mean depth. It gave no value for 2 more, which may be the harder ones. The tests of the method as it's run here weren't blind: the calculation, and our rules for which values count, were refined after results on those cases had been seen, though nothing was fitted to them. It usually binds a localised hole less deeply than the study in r²SCAN does."}, "values": {"host_band_gap_eV": 3.93, "stable_charges": null, "transition_levels": [{"charges": "+1/-1", "above_valence_band_eV": null, "below_conduction_band_eV": null}]}}, "DD-RSH-CAM": {"method": {"name": "DD-RSH-CAM supercell at one k-point, with the atoms relaxed from where r²SCAN left them after a search in PBEsol, and corrected for its size, with r²SCAN's changes of energy in a larger supercell of 160 atoms", "program": "Our DFT code, after the semilocal runs in VASP 6.6.1, with our own scripts for the search, the relaxations and the size correction", "known_error": "As it's run here, 20 levels of single acceptors were 0.53 eV from measured ones on average, or 122% of their mean depth, and mostly too deep. We count that as a miss. It gave no value for 4 more, which may be the harder ones. The tests of the method as it's run here weren't blind: the calculation, and our rules for which values count, were refined after results on those cases had been seen, though nothing was fitted to them. Localised holes have come out over 1 eV too deep, which for Li in MgO is over 150% of the measured depth."}, "values": {"host_band_gap_eV": 4.42, "stable_charges": null, "transition_levels": [{"charges": "+1/-1", "above_valence_band_eV": null, "below_conduction_band_eV": null}]}}}, "agreement": "No functional gave this defect settled charges or levels, so there are none to compare.", "formation_energy_from_the_elements_in_mid_gap": {"about": "The guest comes from its element at 0 K, and any atom that it replaces returns to its own, so no compound limits their chemical potentials. The Fermi level is in the middle of HSE06's gap, and each method has its own lowest charge there. The elements have r²SCAN's structures and magnetic orders in each method, but for weak moments and moves worth under 0.05 eV, and any change that r²SCAN found in a larger supercell is added in each. Unless it's noted otherwise, the r²SCAN and rev-vdW-DF2 values are VASP's, shifted by our DFT code's difference from it on single points in r²SCAN. The HSE06 value comes from the same code and supercells as its levels, with no dispersion forces. The rev-vdW-DF2 value comes from single points in VASP on r²SCAN's structures and spins, at each charge within 0.5 eV of the lowest in r²SCAN. HSE06's and rev-vdW-DF2's formation energies haven't been checked against measurements. HSE06's value rests on elemental Y and Zr, and a hybrid is poorly suited to a metal with partly filled d bands.", "r²SCAN": {"program": "VASP, shifted towards our DFT code", "charge": -1, "energy_eV": 0.88}, "HSE06": {"program": "our DFT code", "charge": -1, "energy_eV": 0.82, "by_charge_with_fermi_level_at_valence_band_top_eV": {"−1": 2.79}}, "rev-vdW-DF2": {"program": "VASP, shifted towards our DFT code", "charge": -1, "energy_eV": 0.72}, "agreement": {"on_the_sign": "they agree", "spread_eV": 0.16, "spread_as_percent_of_the_mean_size": 20}}, "explaining_quantities": {"about": "These are for the first supercell, and the charges that came out stable, except those whose energy is only an estimate. Each functional relaxes from the last one's structure, and stops once it's predicted to gain under 8 meV more (16 in r²SCAN, after its first step), so distances may be a few hundredths of an Å off its own minimum, or still the last one's. One k-point can split bonds that should be equal, by as much as 6% for a soft centre in a narrow gap, and so a splitting of that size doesn't show a real distortion. A guest's move off its site may be false too. Orbitals are Kohn–Sham ones at the supercell's one k-point, which misses the band edges, and count from that functional's own valence-band top with no correction for the cell's charge, so they aren't transition levels. The nearest atoms needn't all be bonded.", "host_band_edges_on_r²SCAN's_structure_with_the_mean_potentials_aligned": {"r²SCAN": {"valence_band_top_eV": 0.0, "conduction_band_bottom_eV": 3.27}, "HSE06": {"valence_band_top_eV": -0.44, "conduction_band_bottom_eV": 3.41}}, "host_static_permittivity_in_r²SCAN_principal_values": [45.6, 101.4, 156.6], "r²SCAN": {"moments_and_shares": "within VASP's atomic spheres", "nearest_atoms_of_the_replaced_atom_Å": {"O": [2.05, 2.06, 2.1, 2.11, 2.16, 2.21]}, "by_charge": {"+1": {"is_settled": false, "nearest_atoms_Å": {"O": [2.18, 2.2, 2.24, 2.28, 2.3, 2.32]}, "guest_off_its_site_Å": 0.05, "largest_move_of_a_host_atom_Å": 0.8, "the_cell's_moment_μB": 0, "highest_filled_orbital": {"eV": -0.1, "percent_on_the_guest": 0}, "lowest_empty_orbital": {"eV": 1.39, "percent_on_the_guest": 1}}, "-1": {"is_settled": false, "no_atom_moved_in_this_functional": true, "nearest_atoms_Å": {"O": [2.18, 2.19, 2.23, 2.23, 2.27, 2.3]}, "guest_off_its_site_Å": 0.02, "largest_move_of_a_host_atom_Å": 0.2, "the_cell's_moment_μB": 0, "highest_filled_orbital": {"eV": -0.19, "percent_on_the_guest": 0}, "lowest_empty_orbital": {"eV": 3.89, "percent_on_the_guest": 1}}}}, "HSE06": {"moments_and_shares": "Hirshfeld's and Voronoi's, in our DFT code", "nearest_atoms_of_the_replaced_atom_Å": {"O": [2.03, 2.05, 2.09, 2.11, 2.16, 2.22]}, "by_charge": {"+1": {"is_settled": false, "nearest_atoms_Å": {"O": [2.18, 2.2, 2.23, 2.29, 2.3, 2.32]}, "guest_off_its_site_Å": 0.05, "largest_move_of_a_host_atom_Å": 0.83, "the_cell's_moment_μB": 0, "highest_filled_orbital": {"eV": -0.17, "percent_on_the_guest": 0}, "lowest_empty_orbital": {"eV": 2.27, "percent_on_the_guest": 1}}, "-1": {"is_settled": false, "nearest_atoms_Å": {"O": [2.17, 2.19, 2.23, 2.24, 2.28, 2.31]}, "guest_off_its_site_Å": 0.02, "largest_move_of_a_host_atom_Å": 0.2, "the_cell's_moment_μB": 0, "highest_filled_orbital": {"eV": -0.27, "percent_on_the_guest": 0}, "lowest_empty_orbital": {"eV": 4.55, "percent_on_the_guest": 0}}}}, "DD-RSH-CAM": {"moments_and_shares": "Hirshfeld's and Voronoi's, in our DFT code", "nearest_atoms_of_the_replaced_atom_Å": {"O": [2.01, 2.05, 2.09, 2.1, 2.13, 2.25]}, "by_charge": {"+1": {"is_settled": false, "nearest_atoms_Å": {"O": [2.18, 2.2, 2.22, 2.3, 2.31, 2.32]}, "guest_off_its_site_Å": 0.05, "largest_move_of_a_host_atom_Å": 0.85, "the_cell's_moment_μB": 0, "highest_filled_orbital": {"eV": -0.25, "percent_on_the_guest": 0}, "lowest_empty_orbital": {"eV": 2.98, "percent_on_the_guest": 1}}, "-1": {"is_settled": false, "nearest_atoms_Å": {"O": [2.14, 2.19, 2.2, 2.23, 2.26, 2.33]}, "guest_off_its_site_Å": 0.03, "largest_move_of_a_host_atom_Å": 0.19, "the_cell's_moment_μB": 0, "highest_filled_orbital": {"eV": -0.34, "percent_on_the_guest": 0}, "lowest_empty_orbital": {"eV": 5.04, "percent_on_the_guest": 0}}}}}, "structure": {"host": {"relaxed_in": "r²SCAN", "relaxed_by": "our DFT code", "cell": {"a": 5.916, "b": 11.826, "c": 8.22}, "sites": [["Pb", "4g", 0.2027, 0.1301, 0], ["Pb", "4h", 0.1936, 0.1242, 0.5], ["Zr", "8i", 0.2397, 0.3762, 0.2504], ["O", "4e", 0, 0, 0.2963], ["O", "4f", 0, 0.5, 0.2687], ["O", "4g", 0.1987, 0.9032, 0], ["O", "4h", 0.2235, 0.8446, 0.5], ["O", "8i", 0.0328, 0.2382, 0.2205]], "starting_structure": "a measured one from the Crystallography Open Database"}, "defect_in_r²SCAN": {"supercell_vectors_Å": [[-5.916, 0.0, 8.22], [5.916, 0.0, 8.22], [0.0, 11.826, 0.0]], "the_16_nearest_atoms_from_the_guest_by_charge_Å": {"+1, not settled": [["O", -1.34, -1.68, -0.37], ["O", 0.32, -0.48, 2.13], ["O", 0.36, 0.39, -2.18], ["O", 1.72, -1.46, -0.36], ["O", 1.7, 1.49, 0.44], ["O", -1.05, 1.99, 0.57], ["Pb", 2.73, -0.12, 2.1], ["Pb", 2.73, -0.11, -2.12], ["Pb", 0.59, 2.97, 1.7], ["Pb", -0.2, -2.89, -2.1], ["Pb", -0.19, -2.99, 2.11], ["Pb", 0.33, 2.99, -2.17], ["Pb", -3.12, -0.12, -2.05], ["Pb", -3.21, 0.0, 2.18], ["Zr", -0.04, 0.01, 4.06], ["Zr", -2.83, 2.97, -0.02]], "-1, not settled": [["O", -1.46, 1.59, 0.32], ["O", -1.22, -1.81, -0.19], ["O", 0.43, 0.44, -2.14], ["O", 0.3, -0.46, 2.16], ["O", 1.61, 1.52, 0.49], ["O", 1.83, -1.35, -0.29], ["Pb", 2.69, 0.01, 2.05], ["Pb", 2.76, -0.07, -2.08], ["Pb", 0.37, 2.92, 2.03], ["Pb", -0.27, -2.97, 1.99], ["Pb", -0.2, -2.95, -2.05], ["Pb", 0.31, 3.0, -2.05], ["Pb", -3.18, -0.06, -2.06], ["Pb", -3.2, 0.06, 2.03], ["Zr", 0.01, 0.0, -4.12], ["Zr", -2.86, 2.97, 0.03]]}}}, "notes": {"on all the methods": ["The perfect crystal gains by a distortion that a defect or a carrier set off in another calculation, so it is probably unstable at 0 K. These numbers count from the undistorted form, and a state whose cell has taken up that distortion comes out too low.", "Charges from +1 to −1 were calculated, in a supercell of 80 atoms whose images lie 10.1 Å apart. There, at one mean-value k-point, away from Γ, VASP relaxed 60 defect structures with PBEsol, and then, with r²SCAN, the best at each charge that the defect held. A relaxation stops, often at its first step in the second functional, once it is predicted to gain under 4 meV more in the first or 8 meV in the second (16 after its first step), and that gain is counted. One that runs out of steps may have up to 50 meV left. The size correction (after Kumagai and Oba) uses a static permittivity of 46 to 157 by axis. Of the structures in PBEsol, 16 began from random distortions, at charges of +1 and −1, and ten of these came to no usable end. Where PBEsol left other forms near the best there, the lowest few were relaxed in r²SCAN too. Last, at +1, 16 in PBEsol began with two of the host's O atoms joined. That stage found no clearly lower state that is counted.", "This Y has no valence electron left to give once the defect's charge is −1, so at +1 the further holes are on the host's atoms.", "Only the nearest neighbours are listed, so longer bonds may be left out.", "Every value leaves out spin–orbit coupling, which in r²SCAN narrows the host's gap by 0.29 eV (9%).", "The host was relaxed with its symmetry kept. On a coarser k-mesh that both codes took, VASP's gap with the supercell's PAW files differs from our DFT code's in HSE06 by +0.016 eV (+0.4%), and in DD-RSH-CAM by +0.048 eV (+1.1%). The conduction-band bottom is set by our DFT code's gap, so depths below it from VASP's cells would change by as much against VASP's own.", "DD-RSH-CAM's share of exact exchange comes from the electronic permittivity in r²SCAN, and wasn't made self-consistent. Fitted to the screening in the random-phase approximation on r²SCAN's bands, its inverse range is 1.36 Å⁻¹.", "The search can still miss a lower structure. In 91 settled defects of a random sample, twelve further random starting structures at each charge that they held lowered the least energy at some Fermi level by over 0.1 eV in 11, in r²SCAN's first supercell. The median of those falls was 0.4 eV (17% of the gap), and the largest 1.9 eV. Counting unstable charges too, 27 of 424 states fell by over 0.1 eV. This record's values include no such further random structures.", "To scale any error here, 0.1 eV is 2.6% of this crystal's gap in HSE06. The tests and other runs of ours that the methods' notes cite mostly used earlier builds of the programs."], "on r²SCAN": ["Aligned by the mean electrostatic potential, HSE06's valence-band top lies 0.45 eV below r²SCAN's, and its conduction-band bottom 0.14 eV above r²SCAN's, whose gap is 3.27 eV with the supercell's settings. Unless it is said below, a deep level stays put while those edges move, so its depth changes by that edge's shift.", "With r²SCAN, VASP also relaxed the states that are stable or nearly so in a larger supercell, of 160 atoms whose images lie 14.4 Å apart, and corrected them likewise. That changed their energies by +0.01 eV at +1, −0.02 eV at 0, −0.02 eV at 0 with the hole trapped and −0.02 eV at −1. The results include those changes, while the structures and the relaxation that follows a capture are the first cell's. Any other charge takes the change of the nearest one that was repeated without a trapped carrier. Counting from the valence-band top, the first cell alone gave (+1/−1) at 0.62 eV. Not all of that is settled.", "At a charge of −1, it has 6 O at 2.18 to 2.30 Å, where Zr had 6 O at 2.04 to 2.21 Å. At a charge of +1, it has 6 O at 2.18 to 2.32 Å, where Zr had 6 O at 2.04 to 2.21 Å, and one O atom has moved 0.8 Å off its site.", "These energies put the crystal 34 meV per atom above its competing phases of other formulas, so it is taken as level with them, which narrows the chemical potentials' range or fixes them.", "The following capture's numbers are only for information, and aren't settled, since the energy of one of its two charges isn't. At a charge of 0 the defect can capture an electron from the conduction-band bottom, which frees 3.47 eV. The atoms then move, by 4.3 amu^½ Å in mass-weighted distance, and give 0.93 eV to phonons, so the emission peaks at 2.54 eV. Of that relaxation, 0.28 eV is the correction for the cell's size, mostly for the ions' polarisation beyond it. The motion and its forces are only those within the cell. By the forces that set off that motion, the phonons' mean energy is 50 meV, and so the Huang–Rhys factor is 19. That makes the band 0.51 eV wide at half its height in the cold, and 0.59 eV at 300 K. The two states' parabolas cross 1.7 eV up, which is the classical barrier to capture without light. Any error in HSE06's gap passes into these energies. This capture is at the level (0/−1), 0.39 eV above the valence-band top and 3.47 eV below the conduction-band bottom. That isn't among the levels above, since the state at a charge of 0 misses being stable by 0.21 eV where it comes nearest. In that state the hole traps itself. 30% of its orbital is on one Pb, with 49% in all on three O nearby. The Pb's 4 bonds to O, of 2.41 to 2.63 Å, shorten by between 0.12 and 0.27 Å. The Pb moves 0.21 Å relative to those neighbours.", "At a charge of +1, but for the move of the valence-band top to HSE06's, holes are bound hardly more deeply than in the perfect crystal, if at all, and may lie on the host. So that charge isn't counted. The charge 0 misses being stable by 0.21 eV. But its hole is taken to move with the valence-band top from r²SCAN to HSE06, which adds 0.45 eV, while those at +1 aren't, with much the same bonds to the guest. So it may be stable, and its energy and levels aren't settled. Whether a charge more positive than 0 is stable isn't known, since that turns on an energy that this method can't give.", "These numbers aren't settled, and are only for information. The charges that came out stable are +1 and −1. With the Fermi level at the valence-band top, the formation energy came out at 0.87 eV at a charge of +1 and 1.68 eV at 0. A localised carrier's energy is from an orbital of the distorted cell without it, and moves with its band edge from r²SCAN to HSE06. Counted from the valence-band top, the runs put the level (+1/−1) at 0.60 eV.", "O₂ is taken as no richer than at 1000 K and 1 bar, and all else is at 0 K. With the Fermi level less than 1.78 eV below the conduction-band bottom its energy is below zero, so it would form until it had pushed the Fermi level back.", "Where Y has a partly filled d shell, its levels are less sure, since r²SCAN misplaces such a shell. In such a compound of Pb, HSE06's gap may be too wide as well as too narrow, and the levels' depths err with it. The edges' error also passes into the formation energies of charged states, and of those with a shallow or localised carrier.", "The chemical potentials rest on energies at 0 K in r²SCAN, by our DFT code, of the elements, the host and any competing phases, each relaxed within its symmetry and searched for lower magnetic states in small cells. Those phases were picked from lists of known and predicted crystals by earlier calculations and learned potentials' estimates, so one may have been missed. Unmeasured cells that seem to be only the host with a little of the guest weren't counted.", "The potentials depend on a compound of which our lists have no measured structure. If it isn't really so stable, the defect would usually cost less.", "Between the charges +1 and −1 this Y's Bader charge changes by only 0.01 e, so the carriers that make that difference probably lie mostly on the host's atoms."], "on HSE06": ["Our DFT code then relaxed the perfect cell and four of the defect's structures in HSE06, on the same lattice. The perfect cell's atoms moved by up to 0.05 Å, which gained 0.07 eV, and the defect's structures were given the same moves beforehand. The valence-band top and the gap of 3.92 eV are HSE06's by our DFT code for the crystal's own cell, whose atoms were relaxed likewise, but on a k-mesh and with its symmetry kept. That widened the gap by 0.07 eV.", "The study in r²SCAN has these doubts. At a charge of +1, but for the move of the valence-band top to HSE06's, holes are bound hardly more deeply than in the perfect crystal, if at all, and may lie on the host. So that charge isn't counted. The charge 0 misses being stable by 0.21 eV. But its hole is taken to move with the valence-band top from r²SCAN to HSE06, which adds 0.45 eV, while those at +1 aren't, with much the same bonds to the guest. So it may be stable, and its energy and levels aren't settled. Whether a charge more positive than 0 is stable isn't known, since that turns on an energy that this method can't give. The hybrid started only from its structures, so a level beside a charge of +1 isn't settled here either.", "At each structure's end our DFT code searched for a lower electronic state, with the net spin free. The atoms were held in that search, so it can miss a state that is lower only once they have moved. For the states that count it found none more than 0.03 eV lower.", "With r²SCAN, VASP also relaxed the states that are stable or nearly so in a larger supercell, of 160 atoms whose images lie 14.4 Å apart, and corrected them likewise. That changed their energies by +0.01 eV at +1, −0.02 eV at 0 and −0.02 eV at −1. HSE06 wasn't run in that cell, and its energies at those charges are given the same changes. Any other charge takes the change of the nearest one that was repeated without a trapped carrier. Where its own hole is spread and not trapped, that state takes the change of the one without it.", "As the Fermi level rises through the gap, the defect's charge seems to go from +1 to −1. (+1/−1) isn't settled, and came out 0.54 eV above the valence-band top and 3.39 eV below the conduction-band bottom. It takes more than one electron at once (negative U), and there the charge 0 lies 0.37 eV higher.", "Counting from the valence-band top, the study from r²SCAN's energies, in HSE06's gap of 3.85 eV on r²SCAN's structure, has (+1/−1) at 0.60 eV. Not all of that study's levels are settled.", "At a charge of −1, it has 6 O at 2.17 to 2.31 Å, where Zr had 6 O at 2.03 to 2.22 Å. At a charge of +1, it has 6 O at 2.18 to 2.32 Å, where Zr had 6 O at 2.03 to 2.22 Å, and one O atom has moved 0.8 Å off its site.", "The defect's own relaxation in HSE06 gained 0.06 eV at +1, 0.02 eV at 0 and 0.01 eV at −1.", "The following capture's numbers are only for information, and aren't settled, since one of its two states isn't counted as stable. At a charge of 0 the defect can capture an electron from the conduction-band bottom, which frees 3.76 eV. The atoms then move, by 4.6 amu^½ Å in mass-weighted distance, and give 1.07 eV to phonons, so the emission peaks at 2.68 eV. Of that relaxation, 0.26 eV is the correction for the cell's size, mostly for the ions' polarisation beyond it. The motion and its forces are only those within the cell. By the forces that set off that motion, the phonons' mean energy is 51 meV, and so the Huang–Rhys factor is 21. That makes the band 0.55 eV wide at half its height in the cold, and 0.63 eV at 300 K. The two states' parabolas cross 1.7 eV up, which is the classical barrier to capture without light. Any error in HSE06's gap passes into these energies. This capture is at the level (0/−1), 0.17 eV above the valence-band top and 3.76 eV below the conduction-band bottom. That isn't among the levels above, since the state at a charge of 0 misses being stable by 0.37 eV where it comes nearest. In that state, with one unpaired electron and 83% of the atoms' spin on one Pb and three O, it has 6 O at 2.18 to 2.29 Å, where Zr had 6 O at 2.03 to 2.22 Å.", "In such a compound of Pb, HSE06's gap may be too wide as well as too narrow, and the levels' depths err with it."], "on DD-RSH-CAM": ["Our DFT code then relaxed the perfect cell and four of the defect's structures in DD-RSH-CAM, on the same lattice. The perfect cell's atoms moved by up to 0.17 Å, which gained 0.35 eV, and the defect's structures were given the same moves beforehand. The valence-band top and the gap of 4.42 eV are DD-RSH-CAM's by our DFT code for the crystal's own cell, whose atoms were relaxed likewise, but on a k-mesh and with its symmetry kept. That widened the gap by 0.08 eV. DD-RSH-CAM's share of exact exchange falls from 100% at short range to 18% at long range, which is the inverse of the crystal's electronic permittivity, and is half way between at 0.4 Å. Where a band edge is made of d levels whose shell isn't full, DD-RSH-CAM's gap can be far too wide: by 1 to 3 eV in the monoxides from MnO to NiO (Liu et al., 2020, J. Phys.: Condens. Matter 32, 015502). In our tests it is 0.7 eV too wide in TiO₂, whose shell is empty, and in LiCoO₂, whose cobalt has no moment, it is 6.5 eV where HSE06 gives 4.2.", "The study in r²SCAN has these doubts. At a charge of +1, but for the move of the valence-band top to HSE06's, holes are bound hardly more deeply than in the perfect crystal, if at all, and may lie on the host. So that charge isn't counted. The charge 0 misses being stable by 0.21 eV. But its hole is taken to move with the valence-band top from r²SCAN to HSE06, which adds 0.45 eV, while those at +1 aren't, with much the same bonds to the guest. So it may be stable, and its energy and levels aren't settled. Whether a charge more positive than 0 is stable isn't known, since that turns on an energy that this method can't give. The hybrid started only from its structures, so a level beside a charge of +1 isn't settled here either.", "At each structure's end our DFT code searched for a lower electronic state, with the net spin free. The atoms were held in that search, so it can miss a state that is lower only once they have moved. For the states that count it found none more than 0.03 eV lower.", "With r²SCAN, VASP also relaxed the states that are stable or nearly so in a larger supercell, of 160 atoms whose images lie 14.4 Å apart, and corrected them likewise. That changed their energies by +0.01 eV at +1, −0.02 eV at 0 and −0.02 eV at −1. DD-RSH-CAM wasn't run in that cell, and its energies at those charges are given the same changes. Any other charge takes the change of the nearest one that was repeated without a trapped carrier. Where its own hole is spread and not trapped, that state takes the change of the one without it.", "As the Fermi level rises through the gap, the defect's charge seems to go from +1 to −1. (+1/−1) isn't settled, and came out 0.86 eV above the valence-band top and 3.57 eV below the conduction-band bottom. It takes more than one electron at once (negative U), and there the charge 0 lies 0.36 eV higher.", "Counting from the valence-band top, the study from r²SCAN's energies, in HSE06's gap of 3.9 eV, has (+1/−1) at 0.60 eV. That puts (+1/−1) 3.25 eV below HSE06's conduction-band bottom. Not all of that study's levels are settled.", "At a charge of −1, it has 6 O at 2.14 to 2.33 Å, where Zr had 6 O at 2.01 to 2.26 Å. At a charge of +1, it has 6 O at 2.18 to 2.32 Å, where Zr had 6 O at 2.01 to 2.26 Å, and one O atom has moved 0.8 Å off its site.", "The defect's own relaxation in DD-RSH-CAM gained 0.27 eV at +1, 0.16 eV at 0 and 0.04 eV at −1.", "The following capture's numbers are only for information, and aren't settled, since one of its two states isn't counted as stable. At a charge of 0 the defect can capture an electron from the conduction-band bottom, which frees 3.93 eV. The atoms then move, by 6.1 amu^½ Å in mass-weighted distance, and give 1.16 eV to phonons, so the emission peaks at 2.77 eV. Of that relaxation, 0.25 eV is the correction for the cell's size, mostly for the ions' polarisation beyond it. The motion and its forces are only those within the cell. By the forces that set off that motion, the phonons' mean energy is 50 meV, and so the Huang–Rhys factor is 23. That makes the band 0.57 eV wide at half its height in the cold, and 0.66 eV at 300 K. The two states' parabolas cross 1.6 eV up, which is the classical barrier to capture without light. Any error in DD-RSH-CAM's gap passes into these energies. This capture is at the level (0/−1), 0.50 eV above the valence-band top and 3.93 eV below the conduction-band bottom. That isn't among the levels above, since the state at a charge of 0 misses being stable by 0.36 eV where it comes nearest. In that state, with one unpaired electron and 88% of the atoms' spin on one Pb and three O, it has 6 O at 2.16 to 2.30 Å, where Zr had 6 O at 2.01 to 2.26 Å."]}, "run_times": ["HSE06 single point, with a search for lower states, in our DFT code, 2 runs (80 atoms): 240 to 675 s each on 8 vCPUs (AMD EPYC, Intel Xeon).", "HSE06 relaxation, with a search for lower states, in our DFT code, 5 runs (80 atoms): 501 to 3,381 s each on 8 vCPUs (AMD EPYC, Intel Xeon).", "HSE06 band edges of the host in our DFT code (40 atoms): 43 s on 16 vCPUs (AMD EPYC).", "HSE06 relaxation of the host's own cell in our DFT code (40 atoms): 519 s on 8 vCPUs (Intel Xeon).", "HSE06 band edges of the host in our DFT code (40 atoms): 272 s on 8 vCPUs (Intel Xeon).", "DD-RSH-CAM single point, with a search for lower states, in our DFT code, 2 runs (80 atoms): 816 to 997 s each on 8 vCPUs (AMD EPYC, Intel Xeon).", "DD-RSH-CAM relaxation, with a search for lower states, in our DFT code, 6 runs (80 atoms): 1,310 to 8,860 s each on 8 vCPUs (AMD EPYC, Intel Xeon).", "DD-RSH-CAM band edges of the host in our DFT code (40 atoms): 105 s on 16 vCPUs (AMD EPYC).", "DD-RSH-CAM relaxation of the host's own cell in our DFT code (40 atoms): 431 s on 8 vCPUs (AMD EPYC).", "DD-RSH-CAM band edges of the host in our DFT code (40 atoms): 444 s on 8 vCPUs (Intel Xeon).", "HSE06 single point of a reference in our DFT code, 2 runs (2 atoms): 32 to 41 s each on 8 vCPUs (AMD EPYC).", "r²SCAN single point, with a search for lower states, in our DFT code, 3 runs (80 atoms): 49 to 72 s each on 8 vCPUs (AMD EPYC).", "r²SCAN single point of a reference in our DFT code, 2 runs (2 atoms): 8 to 11 s each on 8 vCPUs (AMD EPYC, Intel Xeon)."]}